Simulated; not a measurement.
{"formula": "Sc2InAl", "space_group": "P4/mmm", "property": "Bader charges", "method": {"name": "r²SCAN, with Bader's analysis of the density", "program": "our DFT code", "known_error": "In our tests on over 100 crystals, our DFT code's and VASP's mean charges of an element differed by 0.01 e in the median, and by about 0.3 e at most, in perchlorates, where our DFT code's match a calculation with all the electrons."}, "notes": ["A Bader charge is not an oxidation state: in a salt it's usually smaller, and in an alloy it also counts how the atoms share the space.", "Our own script averages the atoms' charges, and gives any maximum of the density on a bond between two like atoms of a non-metal or metalloid to those atoms.", "Electrons between the atoms, as in an electride, count as an atom's unless the density has a maximum there.", "The remaining notes are on the crystal's structure and ground state.", "r²SCAN can give a metal moments that are too large, or that the real one lacks, and can choose the wrong order."], "structure": {"cell": {"a": 3.121, "c": 8.545}, "sites": [["Sc", "2g", 0, 0, 0.2632], ["In", "1c", 0.5, 0.5, 0], ["Al", "1d", 0.5, 0.5, 0.5]], "relaxed_in": "r²SCAN", "starting_structure": "a calculated one from the Alexandria database"}, "values": {"mean_charges_e": {"Sc": 1.25, "In": -1.17, "Al": -1.34}, "mean_basin_volumes_Å3": {"Sc": 13.3, "In": 29.5, "Al": 27.0}}, "ground_state": {"method": "r²SCAN", "program": "our DFT code", "energy_above_hull_meV_per_atom": 9, "magnetic_order": "antiferromagnetic"}, "run_times": {"this_property": ["Our DFT code, r²SCAN single point with Bader charges (4 atoms, 2,700 k-points, spin-polarised): 81 s on 4 vCPUs (AMD EPYC)."]}}